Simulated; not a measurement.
{"formula": "Rb2Ta3Cl9", "space_group": "C2/m", "property": "orbital make-up of the electronic states", "method": {"name": "r²SCAN+rVV10, with Löwdin's projections of the states", "program": "our DFT code", "known_error": "In our tests on 61 crystals, our DFT code and VASP agreed within 0.05 eV on a centre and 1 point on a share nine times in ten, but another choice of orbitals often changes a share by 10 to 60% of itself, and typically moves a centre by 0.1 eV, or by 0.3 for an early metal's d and 0.7 for a metal's p."}, "notes": ["Our DFT code projects the states on free atoms' orbitals, made orthogonal by Löwdin's method, and our own script averages over energy, so counts and shares are approximate.", "A shell's centre is the mean energy of the middle 80% of its filled states, over all its element's atoms, and its marks are the means around their 10% and 90% points. Its count includes its share of the bonds, so a formally empty shell has one too.", "Energies are from the valence-band top, and states are counted down to −17 eV. A shell may have gaps between its marks, so its centre is a mean and needn't be a level. Weight in a distant band can pull a mark far out, and the centre too.", "The shares of the highest filled and the lowest empty state are means over any states that are degenerate with them. Those within 0.3 eV can differ, since a flatter band nearby can outweigh that state.", "The rest of the states lies in shells that aren't named, such as most elements' outer s, or in no orbital, as between the atoms. Most metals' empty p shells aren't projected on, so their neighbours' counts and shares take in part of that weight.", "These states are calculated without spin–orbit coupling, which would split Rb 4p and Ta 5d.", "The remaining notes are on the crystal's structure and ground state.", "The gap of a halide in r²SCAN+rVV10 is typically 25 to 35% too narrow, by our tests."], "structure": {"cell": {"a": 10.657, "b": 15.983, "c": 9.671, "beta": 118.06}, "sites": [["Rb", "8j", 0.1, 0.1544, 0.3233], ["Ta", "4i", 0.3991, 0, 0.1352], ["Ta", "8j", 0.1353, 0.41, 0.1396], ["Cl", "4g", 0, 0.2842, 0], ["Cl", "4i", 0.1729, 0, 0.6647], ["Cl", "4i", 0.2707, 0, 0.3009], ["Cl", "8j", 0.041, 0.3913, 0.326], ["Cl", "8j", 0.1921, 0.2049, 0.6826], ["Cl", "8j", 0.2181, 0.1086, 0.9944]], "relaxed_in": "r²SCAN+rVV10", "starting_structure": "a calculated one from the Alexandria database"}, "values": {"filled_shells": {"Rb 4p": {"electrons_per_atom": 6.0, "centre_eV": -11.02, "lower_mark_eV": -11.1, "upper_mark_eV": -10.9}, "Ta 5d": {"electrons_per_atom": 3.5, "centre_eV": -3.17, "lower_mark_eV": -6.4, "upper_mark_eV": -0.9}, "Cl 3p": {"electrons_per_atom": 5.4, "centre_eV": -4.48, "lower_mark_eV": -6.3, "upper_mark_eV": -2.7}}, "shares_within_0.3_eV_of_the_valence_band_top_percent": {"Ta 5d": 63, "Cl 3p": 31, "the rest": 6}, "shares_within_0.3_eV_of_the_conduction_band_bottom_percent": {"Ta 5d": 78, "Cl 3p": 16, "the rest": 6}, "shares_of_the_highest_filled_state_percent": {"Ta 5d": 63, "Cl 3p": 32, "the rest": 5}, "shares_of_the_lowest_empty_state_percent": {"Ta 5d": 73, "Cl 3p": 18, "the rest": 9}}, "ground_state": {"method": "r²SCAN+rVV10", "program": "our DFT code", "energy_above_hull_meV_per_atom": 0, "magnetic_order": "none"}, "notes_on_the_results": {"notes": ["The highest energy at which Rb 4p holds most of the states is −10.89 eV, and the next band begins 3.50 eV above that."]}, "run_times": {"this_property": ["Our DFT code, r²SCAN+rVV10 single point with density of states (28 atoms, 3×3×3 k-mesh, 7×7×7 k-mesh for the density of states): 2.3 min on 16 vCPUs (Intel Xeon)."]}}